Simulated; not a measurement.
{"title": "CF₃• breaking the Si–O back bond of (*O)₃SiF, from the O side, on amorphous SiO₂ with 4.1 F per nm², at site 1", "sort": "a radical's attack on a back bond", "process": "chemical etching, by neutral molecules or atoms in a vacuum, with no ions, light or solvent", "equation": "(*O)₃SiF + CF₃(g) → (*O)₂SiF• + *OCF₃", "notation": "A star marks an atom that is bound to the rest of the solid, a dot a dangling bond, and (g) one molecule or atom in the gas.", "surface": "amorphous SiO₂ with 4.1 F per nm². The values are those of this slab's site 1 alone, and a glass's other sites can differ widely, even with the same formula.", "molecules": ["CF₃, trifluoromethyl radical"], "series": [{"series": "A radical breaks one of a surface atom's bonds (the surface: amorphous SiO₂ with 4.1 F per nm²; the site: 1; the bond: to *O (a back bond); the atom's end groups: F; the atom's bonds to the solid: 3; the atom that the radical attacks: its neighbour)", "what_changes": "the etchant", "here": "CF₃"}, {"series": "A radical breaks one of a surface atom's bonds (the etchant: CF₃; the surface: amorphous SiO₂ with 4.1 F per nm²; the site: 1; the bond: to *O (a back bond); the atom's end groups: F; the atom's bonds to the solid: 3)", "what_changes": "the atom that the radical attacks", "here": "its neighbour"}, {"series": "A radical breaks one of a surface atom's bonds (the etchant: CF₃; the atom's end groups: F; the atom's bonds to the solid: 3; the atom that the radical attacks: its neighbour; the kind of bond: one to the solid)", "what_changes": "the surface and its site", "here": "amorphous SiO₂ with 4.1 F per nm²; site 1; (*O)₃SiF; bond to *O (a back bond)"}, {"series": "A radical breaks one of a surface atom's bonds (the etchant: CF₃; the surface: amorphous SiO₂ with 4.1 F per nm²; the site: 1; the atom's end groups at first: F; the atom that the radical attacks: its neighbour; the kind of bond: one to the solid; the earlier steps' gas: HF)", "what_changes": "the number of earlier steps on that atom", "here": "0, (*O)₃SiF, bond to *O (a back bond)"}], "method": {"slab": "The slab was cut from a glass that the learned potential PET-MAD-S 1.6 quenched from the melt, and that r²SCAN+rVV10 relaxed to zero stress. Its lower part is held, and the cut bonds there are capped with H or OH. That potential chose which silanols to condense, and annealed the top, and r²SCAN+rVV10 then chose among several forms. F took the place of every silanol's OH, and one Si bears two. For this record DFT relaxed all but the 34 held atoms of the slab's 95 (Si₂₉H₆O₅₄F₆), in a periodic cell of 12.05 by 12.04 Å at 91° (1.45 nm²) that is 25 Å high. The cell's sides and the held atoms' places were set beforehand, with our DFT code, another plane-wave PAW code.", "dft": "Plane-wave PAW DFT in VASP 6.6.1, with a cutoff of 500 eV, the Γ point alone, Gaussian smearing of 0.01 eV and a dipole correction. Each gas is one molecule in a box, at the same cutoff. The PAW datasets are VASP's C_GW_new, F_GW_new, H_GW, O_GW_new and Si, whose projectors are applied in real space on slabs. Structures were converged on r²SCAN+rVV10's own forces, to 0.03 eV/Å unless a doubt says otherwise, by our optimiser, in which a learned potential only chooses the next point. Each energy is then a single point from a fresh start, with its total moment held at a whole number. Where a closed shell on a slab had orbitals that polarise easily, or a narrow gap, a start with opposed moments was tried too, and a triplet if that won, if the gap was narrow or, in r²SCAN+rVV10, if one atom had filled and empty levels close together. A molecule with a small gap was tried at other total moments. Other methods began from r²SCAN+rVV10's moments, and on a slab kept an open shell's total. The lowest state is given, and that search can miss a lower one. The values in HSE06-D3(BJ), rev-vdW-DF2 and RPBE are such single points on r²SCAN+rVV10's structures, and not those methods' own minima or saddles. RPBE has no dispersion term, so can put a state that dispersion binds, as it does a large adsorbed molecule, far too high. Short launches in RPBE start each run, seed its spins, and print the charges of r²SCAN+rVV10's orbitals, which they then hold still. Their energies and forces, of which VASP can warn, aren't used. HSE06's exact exchange is on VASP's coarser grid (PRECFOCK = Fast), which by an estimate puts about 1% of such cases off by 0.02 to 0.05 eV, or over 10% of a small value.", "search": "Paths were searched with the potential PET-MAD (PET-MAD-S 1.6, learned from r²SCAN without spin), with D3(BJ) added. From 3 choices of reacting atoms it relaxed 98 poses with the bonds half made, tried to climb from 7 of them to saddles, and drove the bonds from 10 other starts, and found 13 paths, repeats included. 2 of the lowest paths were then tried in DFT. A path, or another reaction altogether, may exist. Beside those counts, a second search from 23 new starts, with another learned potential, offered DFT no further path. Paths that begin after some other reaction were refused. Products with no other broken bond were also sought from every side of the bond. In a further try DFT led the etchant to the bond along 5 open lines, which PET-MAD had helped to choose. On a line, one of the etchant's atoms was held near points 0.2 Å apart while the rest relaxed roughly, and was then let go. Saddles were sought freely from the humps of any line that ended as asked. Of 5 starts, none gave the step's new bonds with no other change, and none took the etchant to another atom or bond.", "zero_point_terms": "They are harmonic, from the vibrations of 10 atoms at and around the reacting bonds, with all the others held. DFT's are from central differences of 0.03 Å, which soften the turning of an X–H, so that a free H₂'s or HF's reads up to about 200i cm⁻¹. "}, "known_errors": ["For five abstractions of H from silanes and germane by H or Br atoms in the gas, whose measured activation energies are 0.03 to 0.22 eV, r²SCAN+rVV10 and HSE06-D3(BJ) gave no barrier, and CCSD(T) on r²SCAN+rVV10's paths was 67% too low, so all missed our mark. The highest step of one atom's removal didn't predict the measured activation energies of eight whole etches of Si and SiO₂, and missed our mark. Three of those, all by halogens or their atoms, had a stage for which no path to a stable product was found, and the other five were off by 0.8 eV on average (about 80%). These checks, and any counts of repeated searches, are from calculations in our DFT code, another code. The quickest 26 of 28 steps that were searched afresh in both codes had the same sort of outcome, though in one a search found only a part of the path. Their r²SCAN+rVV10 barriers and other energies differed by a mean 0.018 eV (under 2%), and by at most 0.05 eV but for two reaction energies (0.13 and 0.28 eV), whose searches probably found different products. The other 2 weren't compared.", "In a random 44 steps with a whole barrier, a harder search from another seed moved that by a mean 0.04 eV (3%), and lowered no highest saddle by over 0.05 eV, but in two it found only a barrier 0.3 or 0.5 eV (5 or 48%) higher. Of eight with a partial or stray path, it lowered one by 1.05 eV (75% of those barriers' mean). Of 11 with no barrier, it gave a saddle in one. ", "Energies are electronic ones, extrapolated to no smearing, with no zero-point, thermal or entropy terms and no spin–orbit coupling. They hold for this slab and coverage, and the slab's size wasn't varied for this case.", "So the lack of a path doesn't show that this step is hard."], "doubts": ["Semilocal DFT spreads an unpaired electron too widely, which usually lowers a radical's barriers, and can remove them."], "reacting_bonds": {"mechanism_searched": "The radical binds to O, and the bond parts. An attack on the bond's other atom is another step.", "where_the_product's_search_began": "directly", "bonds_to_form": ["O77–C96"], "bonds_to_break": ["Si74–O77"]}, "outcome": "No path for this step was found, so the barrier is unknown. The search ended thus: “The search hadn't ended after 540 DFT calculations.” The product is the lowest that a separate search with the potential found, relaxed by DFT.", "values": [{"quantity": "barrier", "definition": "No path was found.", "eV": null}, {"quantity": "adsorption energy", "definition": "The energy of the adsorbed complex less that of the reactants apart. It's negative where the gas binds, before it reacts. Only places near the reacting sites were searched.", "eV": {"r²SCAN+rVV10": -0.35, "HSE06-D3(BJ)": -0.25, "rev-vdW-DF2": -0.27, "RPBE": 0.26}, "agreement": "The slab's 3 methods with dispersion agree on the sign, and span 0.10 eV, or 29% of r²SCAN+rVV10's value. RPBE, without dispersion, has the opposite sign to r²SCAN+rVV10.", "zero_point_term_to_add_eV": {"r²SCAN+rVV10": 0.02}}, {"quantity": "reaction energy", "definition": "The energy of the surface after the step less that of the reactants apart. It's negative where the step releases energy.", "eV": {"r²SCAN+rVV10": 1.67, "HSE06-D3(BJ)": 1.73, "rev-vdW-DF2": 1.55, "RPBE": 2.18}, "agreement": "The slab's 3 methods with dispersion agree on the sign, and span 0.18 eV, or 11% of r²SCAN+rVV10's value. RPBE, without dispersion, has the same sign as r²SCAN+rVV10.", "zero_point_term_to_add_eV": {"r²SCAN+rVV10": 0.04}}], "states": {"about": "All of these are r²SCAN+rVV10's, unless a key names another method. An atom's number is its place in the cell, and a bonded neighbour is any atom within about 1.3 times the sum of the covalent radii, which at a saddle can be a mere contact. Energies count from the surface before the step, with any arriving gas far away. An atom's moment is that within its Voronoi cell. A slab's gap and edges are those of the whole thin slab at its k-points, surface states and underside included, so they aren't the material's own. Where a molecule has no bound empty level, its LUMO is a state of its box. The dipole is the whole cell's, and is positive where its positive end is on top. Bader's charges are from VASP's smooth valence density, in basins that critic2 found, and in tests lay up to 0.23 e from those of our DFT code (about 6% of Si's, and 10% of H's). ", "in_order": [{"state": "the surface before the step", "is": "a minimum", "lengths_Å": {"Si74–O77": 1.61}, "bonded_neighbours_Å": {"Si74": "F94 1.56, O77 1.61, O78 1.62, O63 1.64", "O77": "Si69 1.60, Si74 1.61"}, "bader_charges_e": {"Si74": 3.26, "O77": -1.61}, "gap_eV": {"r²SCAN+rVV10": 6.49, "HSE06-D3(BJ)": 7.63}, "band_edges_from_the_vacuum_eV": {"r²SCAN+rVV10": {"highest_filled": -8.84, "lowest_empty": -2.35}, "HSE06-D3(BJ)": {"highest_filled": -9.82, "lowest_empty": -2.19}}, "dipole_e_Å": -0.9, "angles_deg": {"Si74–O77–Si69": 131}}, {"state": "the arriving gas", "is": "a molecule of CF₃", "bonded_neighbours_Å": {"C96": "F97 1.32, F98 1.32, F99 1.32"}, "bader_charges_e": {"C96": 1.97}, "moments_muB": {"molecule": 1.0, "C96": 0.73}, "homo_lumo_gap_eV": {"r²SCAN+rVV10": 3.85, "HSE06-D3(BJ)": 4.78}}, {"state": "the adsorbed complex", "is": "a minimum off the path, the lowest that was found with the gas whole, which may lie at another site", "energy_eV": -0.35, "lengths_Å": {"C96–O63": 2.96, "F98–O53": 2.87}, "bonded_neighbours_Å": {"O53": "Si41 1.63, Si52 1.63", "O63": "Si48 1.63, Si74 1.64", "C96": "F99 1.32, F97 1.32, F98 1.33", "F98": "C96 1.33"}, "bader_charges_e": {"O53": -1.62, "O63": -1.62, "C96": 1.97, "F98": -0.67, "sum over the atoms from the gas": -0.01}, "moments_muB": {"cell": 1.0, "C96": 0.72}, "gap_eV": {"r²SCAN+rVV10": 3.75, "HSE06-D3(BJ)": 4.77}, "dipole_e_Å": -0.87}, {"state": "the surface after the step", "is": "a minimum", "energy_eV": 1.67, "lengths_Å": {"O77–C96": 1.35, "Si74–O77": 3.93}, "bonded_neighbours_Å": {"Si74": "F94 1.58, O78 1.65, O63 1.67", "O77": "C96 1.35, Si69 1.64", "C96": "F98 1.33, F99 1.33, F97 1.34, O77 1.35"}, "bader_charges_e": {"Si74": 2.47, "O77": -1.41, "C96": 2.56, "sum over the atoms from the gas": 0.57}, "moments_muB": {"cell": 1.0, "Si74": 0.68}, "gap_eV": {"r²SCAN+rVV10": 2.74, "HSE06-D3(BJ)": 3.43}, "band_edges_from_the_vacuum_eV": {"r²SCAN+rVV10": {"highest_filled": -6.37, "lowest_empty": -3.63}, "HSE06-D3(BJ)": {"highest_filled": -6.9, "lowest_empty": -3.47}}, "dipole_e_Å": -0.9}]}, "structures": {"about": "Positions in Å of the reacting groups and the atoms that hold them, with the vacuum along +z. The minima and saddles are r²SCAN+rVV10's. The slab is periodic in its plane, so two bonded atoms may be printed a cell apart.", "the surface before the step": "O63 7.09 2.81 13.47; Si69 6.08 -0.65 14.37; Si74 7.37 1.92 14.81; O77 6.18 0.84 14.93; O78 8.74 1.06 14.85; F94 7.30 2.88 16.05", "the surface after the step": "O63 7.23 2.80 13.59; Si69 5.48 0.03 14.06; Si74 8.23 2.65 14.91; O77 4.70 1.42 13.69; O78 9.04 1.22 15.00; F94 7.36 2.72 16.23; C96 4.18 2.42 14.43; F97 2.92 2.16 14.80; F98 4.88 2.65 15.55; F99 4.18 3.54 13.70"}, "notes_on_the_results": {"doubts": ["This is one patch of 1.5 nm² of one glass, whose sites differ from each other and from other patches'. It has strained small rings, and hollows about 5 Å deep. Its highest filled level lies at its back."]}, "run_times": ["search for the step's paths with the learned potential PET-MAD and D3(BJ) (99 atoms): 2,224 s on 16 vCPUs (AMD EPYC).", "starts for a second search with the learned potential PET-MAD and D3(BJ) (99 atoms): 286 s on 8 vCPUs (AMD EPYC).", "searches for saddles and their ends with a learned potential, and not DFT (99 atoms): 105 s on one shared H100.", "r²SCAN+rVV10 relaxation in VASP, with the learned potential PET-MAD choosing the steps (95 atoms): 599 s on 16 vCPUs (AMD EPYC).", "r²SCAN+rVV10 single point in VASP, after a rough start in RPBE, 7 runs (95 to 99 atoms): 268 to 422 s each on 32 vCPUs (AMD EPYC, Intel Xeon).", "r²SCAN+rVV10 relaxation of a molecule in VASP, with the learned potential PET-MAD choosing the steps (4 atoms): 1,309 s on 8 vCPUs (Intel Xeon).", "r²SCAN+rVV10 single point of a molecule in VASP, after a rough start in RPBE (4 atoms): 210 s on 8 vCPUs (Intel Xeon).", "r²SCAN+rVV10 search for saddles and their ends in VASP, with the learned potential PET-MAD choosing the steps (99 atoms): 55,193 s on 32 vCPUs (AMD EPYC).", "r²SCAN+rVV10 relaxation in VASP, with the learned potential PET-MAD choosing the steps, 7 runs (99 atoms): 1,635 to 3,526 s each on 32 vCPUs (AMD EPYC, Intel Xeon).", "search for the lowest product with the learned potential PET-MAD and D3(BJ) (99 atoms): 541 s on 16 vCPUs (AMD EPYC).", "rev-vdW-DF2 single point of a molecule in VASP, after a rough start in RPBE (4 atoms): 273 s on 8 vCPUs (AMD EPYC).", "RPBE single point of a molecule in VASP, after a rough start in RPBE (4 atoms): 96 s on 8 vCPUs (AMD EPYC).", "HSE06-D3(BJ) single point of a molecule in VASP, after a rough start in RPBE (4 atoms): 142 s on 8 vCPUs (AMD EPYC).", "rev-vdW-DF2 single point in VASP, after a rough start in RPBE, 3 runs (95 to 99 atoms): 107 to 370 s each on 16 vCPUs (AMD EPYC, Intel Xeon).", "RPBE single point in VASP, after a rough start in RPBE, 3 runs (95 to 99 atoms): 193 to 272 s each on 16 vCPUs (AMD EPYC, Intel Xeon).", "HSE06-D3(BJ) single point in VASP, after a rough start in RPBE, 3 runs (95 to 99 atoms): 260 to 719 s each on 32 vCPUs (AMD EPYC, Intel Xeon).", "r²SCAN+rVV10 force constants by finite differences in VASP, 3 runs (95 to 99 atoms): 2,221 to 6,679 s each on 32 vCPUs (AMD EPYC, Intel Xeon).", "r²SCAN+rVV10 force constants by finite differences in VASP (4 atoms): 4,226 s on 8 vCPUs (AMD EPYC).", "search for open lines to the bond with the learned potential PET-MAD and D3(BJ) (99 atoms): 958 s on 16 vCPUs (AMD EPYC).", "r²SCAN+rVV10 search for a direct attack in VASP, with the learned potential PET-MAD choosing the steps, 5 runs (99 atoms): 3,988 to 11,628 s each on 32 vCPUs (AMD EPYC, Intel Xeon).", "search for an intact product with the learned potential PET-MAD and D3(BJ) (99 atoms): 365 s on 16 vCPUs (Intel Xeon)."]}